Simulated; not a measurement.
{"material": "amorphous Ca₀.₉B₀.₁O₁.₀₅ on GaN", "family": "amorphous insulators on GaN and silicon carbide", "design": {"channel": "GaN", "host": "Ca", "guest": "B", "share": 0.1, "nitrogen": 0}, "what": "one cell of amorphous Ca₀.₉B₀.₁O₁.₀₅", "formula": "Ca50B6O59", "method": "Quenched from the melt with the learned potential PET-MAD, which also gave the vibrations, and relaxed with its cell in r²SCAN (our DFT code). The gap with vibrations is from one snapshot, so its difference from the gap at rest is noisy. A gap is at Γ. It passes over one filled level for every 20 anions, and up to as many empty ones that are spread over fewer than ten atoms. Our DFT code is version 0.2.0, and VASP is version 6.6.1, in our patched build r10. PET-MAD gives forces in two ways, as the gradient of its energy and by a quicker direct prediction, which needn't agree with it. This cell was quenched with the gradient, and the glasses in the method's own check against measurements with the direct forces. The optical permittivity is from r²SCAN in VASP.", "check_against_measurements": {"summary": "Barriers for holes were compared with 18 photoemission values from three groups, mostly of simple oxides on GaN. A change of insulator within one group's values was 0.63 eV off, against 1.03 eV for predicting no change, but among the metal oxides alone it was hardly better than predicting no change. Barriers for electrons failed the same check (1.6 eV off, no better than no change), and oxynitrides, the interface's own dipole and the other properties are unchecked.", "properties": {"barrier for holes": {"bar": "missed, with an error in a change of 0.63 eV, where 0.5 was allowed and predicting no change gives 1.03", "least_change_taken_as_resolved": "0.65 eV"}}, "failed": {"barrier for electrons": "an error in a change of 1.63 eV, against a bar of 0.50 and 1.60 for predicting no change"}}, "known_limit": "Against 12 measured cases on GaN and SiC, ten of this method's conduction edges were within about 0.8 eV, as often high as low. MgO's was about 3 eV too low, and that of an oxide of Al and Ti 1.5 eV too high. So a change in the barrier for electrons between insulators was no better than predicting none.", "caveats": ["By our own rule, a cell is partly crystallised if its cations' strongest Bragg peak is over half a perfect crystal's. Glassy ones have 0.15 to 0.4 of it, and some lie between.", "The hybrid's gaps of these glasses can miss those of real films by about 2 eV either way. Silica's is 9.9 eV against a measured 8.9 (Afanas'ev and Stesmans, 2000), and MgO's barriers on GaN are 2.3 eV for holes and 0.1 for electrons, against a measured 1.2 and 2.8 (Supardan and colleagues, 2019)."], "quench_ps": 13.8, "partly_crystallised": false, "density_g_cm3": 2.932, "optical_permittivity_zz": 3.22, "gap_ev": {"r2scan": 3.222, "hse06": 4.174, "dielectric_dependent_pbe0": 5.425, "dielectric_dependent_pbe0_with_vibrations": 5.255}, "cations": {"B": {"anions_around": 3.0, "median_bond_angstrom": 1.384}, "Ca": {"anions_around": 5.36, "median_bond_angstrom": 2.353}}, "largest_force_left_ev_angstrom": 0.05, "structure_from_learned_potential": {"lattice_angstrom": [[12.017, 0.0, 0.0], [0.0, 12.017, 0.0], [0.0, 0.0, 12.017]], "sites_fractional": [["O", 0.7, 0.3941, 0.9983], ["Ca", 0.5831, 0.6857, 0.819], ["Ca", 0.8248, 0.7935, 0.9425], ["O", 0.9712, 0.4107, 0.0802], ["Ca", 0.5671, 0.9155, 0.2094], ["O", 0.9263, 0.0052, 0.2307], ["Ca", 0.391, 0.1359, 0.7641], ["Ca", 0.3988, 0.5419, 0.0608], ["O", 0.1428, 0.5677, 0.2415], ["O", 0.7617, 0.2643, 0.5254], ["O", 0.8177, 0.7135, 0.4806], ["O", 0.8764, 0.3858, 0.8054], ["O", 0.3689, 0.7589, 0.5191], ["O", 0.3609, 0.2059, 0.1855], ["O", 0.2453, 0.4434, 0.0283], ["Ca", 0.9016, 0.2552, 0.6524], ["Ca", 0.9412, 0.9813, 0.6068], ["O", 0.3317, 0.0594, 0.9337], ["Ca", 0.5314, 0.0117, 0.9591], ["Ca", 0.1256, 0.6103, 0.0573], ["Ca", 0.323, 0.7725, 0.1605], ["Ca", 0.1963, 0.4312, 0.5517], ["Ca", 0.3049, 0.256, 0.0123], ["Ca", 0.7108, 0.4643, 0.8171], ["Ca", 0.1334, 0.386, 0.1723], ["Ca", 0.9351, 0.3178, 0.4094], ["Ca", 0.899, 0.8578, 0.3773], ["Ca", 0.3448, 0.8498, 0.9148], ["Ca", 0.021, 0.874, 0.135], ["Ca", 0.8057, 0.405, 0.1817], ["O", 0.614, 0.7567, 0.6505], ["O", 0.6378, 0.7947, 0.3217], ["Ca", 0.5455, 0.225, 0.2007], ["O", 0.4807, 0.2641, 0.6176], ["O", 0.8068, 0.111, 0.7357], ["B", 0.8864, 0.6707, 0.1568], ["O", 0.8051, 0.9753, 0.4859], ["O", 0.0593, 0.5935, 0.8806], ["O", 0.3276, 0.5428, 0.674], ["Ca", 0.2128, 0.6915, 0.5966], ["O", 0.6041, 0.0746, 0.2986], ["B", 0.2095, 0.2963, 0.7825], ["O", 0.4539, 0.28, 0.4183], ["O", 0.5366, 0.4852, 0.9299], ["B", 0.1912, 0.5394, 0.3401], ["O", 0.6128, 0.1454, 0.0562], ["O", 0.5422, 0.4162, 0.1216], ["O", 0.7996, 0.5988, 0.1384], ["Ca", 0.4521, 0.4103, 0.736], ["Ca", 0.4554, 0.0507, 0.416], ["Ca", 0.8898, 0.5391, 0.9696], ["B", 0.2128, 0.9277, 0.7108], ["O", 0.555, 0.9981, 0.5696], ["O", 0.2907, 0.6825, 0.9893], ["O", 0.8594, 0.8606, 0.7636], ["Ca", 0.7684, 0.0762, 0.1266], ["O", 0.1687, 0.595, 0.4388], ["Ca", 0.4927, 0.6165, 0.5802], ["Ca", 0.9995, 0.5028, 0.7212], ["O", 0.9113, 0.7178, 0.2558], ["O", 0.7637, 0.6395, 0.8505], ["Ca", 0.6431, 0.155, 0.6298], ["Ca", 0.1772, 0.1201, 0.586], ["O", 0.0588, 0.9057, 0.463], ["Ca", 0.4458, 0.4619, 0.3084], ["Ca", 0.0574, 0.0677, 0.3671], ["B", 0.4129, 0.2741, 0.5259], ["Ca", 0.7597, 0.1244, 0.3899], ["O", 0.5601, 0.5544, 0.4182], ["O", 0.4057, 0.6209, 0.2254], ["O", 0.4341, 0.8956, 0.0761], ["O", 0.8235, 0.4709, 0.3676], ["Ca", 0.9814, 0.1812, 0.1516], ["O", 0.1065, 0.9676, 0.7202], ["Ca", 0.8923, 0.0203, 0.8764], ["O", 0.0018, 0.1526, 0.5288], ["Ca", 0.8154, 0.7104, 0.6633], ["O", 0.1696, 0.191, 0.7683], ["O", 0.1289, 0.2017, 0.029], ["Ca", 0.6756, 0.9479, 0.7611], ["O", 0.7322, 0.9506, 0.9623], ["O", 0.573, 0.12, 0.8045], ["O", 0.0262, 0.9108, 0.9513], ["Ca", 0.4443, 0.8713, 0.6498], ["O", 0.5095, 0.8559, 0.8317], ["Ca", 0.2676, 0.244, 0.3448], ["O", 0.0069, 0.4251, 0.5485], ["O", 0.1428, 0.3864, 0.7618], ["Ca", 0.7339, 0.6369, 0.3277], ["O", 0.8787, 0.1668, 0.9906], ["Ca", 0.6844, 0.4304, 0.4988], ["Ca", 0.2359, 0.5283, 0.8528], ["O", 0.1865, 0.8924, 0.2043], ["O", 0.0163, 0.6704, 0.6438], ["O", 0.2978, 0.9943, 0.6711], ["O", 0.2377, 0.8203, 0.7465], ["Ca", 0.2343, 0.8821, 0.3946], ["Ca", 0.7117, 0.207, 0.9104], ["Ca", 0.9682, 0.5954, 0.4553], ["Ca", 0.4709, 0.7266, 0.3609], ["O", 0.2549, 0.4415, 0.3484], ["B", 0.5934, 0.4305, 0.0193], ["O", 0.3178, 0.312, 0.8221], ["O", 0.2978, 0.2729, 0.5436], ["Ca", 0.0036, 0.3043, 0.9289], ["O", 0.8189, 0.2313, 0.2465], ["O", 0.9498, 0.7015, 0.0633], ["Ca", 0.6699, 0.8573, 0.4931], ["Ca", 0.1488, 0.0591, 0.9078], ["Ca", 0.0483, 0.7829, 0.8013], ["O", 0.0819, 0.2505, 0.2958], ["O", 0.4077, 0.9002, 0.3069], ["Ca", 0.3164, 0.0228, 0.1627], ["O", 0.6035, 0.4975, 0.6741], ["O", 0.2526, 0.0693, 0.4086]]}, "structure_after_r2scan": {"lattice_angstrom": [[11.536, 0.014, 0.255], [0.014, 12.226, -0.179], [0.255, -0.179, 12.107]], "sites_fractional": [["O", 0.709, 0.4051, 0.9919], ["Ca", 0.5565, 0.6759, 0.8307], ["Ca", 0.7746, 0.7812, 0.9643], ["O", 0.9768, 0.4264, 0.0751], ["Ca", 0.5789, 0.9005, 0.2037], ["O", 0.9177, 0.0184, 0.246], ["Ca", 0.4254, 0.1015, 0.7435], ["Ca", 0.3926, 0.5505, 0.0661], ["O", 0.147, 0.5634, 0.234], ["O", 0.779, 0.2538, 0.5155], ["O", 0.8211, 0.7189, 0.4903], ["O", 0.8736, 0.3853, 0.8054], ["O", 0.3627, 0.7607, 0.5199], ["O", 0.3613, 0.2174, 0.1798], ["O", 0.2563, 0.4396, 0.008], ["Ca", 0.9252, 0.2594, 0.6526], ["Ca", 0.9494, 0.0007, 0.5999], ["O", 0.3426, 0.0589, 0.9167], ["Ca", 0.5283, 0.0127, 0.972], ["Ca", 0.1044, 0.5946, 0.0607], ["Ca", 0.306, 0.7796, 0.1739], ["Ca", 0.2021, 0.4469, 0.5384], ["Ca", 0.3286, 0.2483, 0.9992], ["Ca", 0.6925, 0.4561, 0.8033], ["Ca", 0.1464, 0.3738, 0.155], ["Ca", 0.94, 0.3164, 0.4074], ["Ca", 0.8959, 0.859, 0.3832], ["Ca", 0.32, 0.8633, 0.9337], ["Ca", 0.0159, 0.885, 0.1363], ["Ca", 0.8085, 0.4149, 0.1826], ["O", 0.6049, 0.7417, 0.6619], ["O", 0.6482, 0.7998, 0.3347], ["Ca", 0.5533, 0.2337, 0.2032], ["O", 0.4964, 0.2121, 0.575], ["O", 0.8387, 0.1111, 0.7304], ["B", 0.8787, 0.6855, 0.1481], ["O", 0.7878, 0.9855, 0.5022], ["O", 0.0558, 0.5886, 0.8806], ["O", 0.3241, 0.5601, 0.6682], ["Ca", 0.1996, 0.6956, 0.5971], ["O", 0.6063, 0.0722, 0.286], ["B", 0.1985, 0.2913, 0.7703], ["O", 0.4869, 0.3046, 0.4], ["O", 0.5395, 0.5004, 0.941], ["B", 0.1912, 0.5415, 0.3327], ["O", 0.6096, 0.164, 0.0437], ["O", 0.5498, 0.429, 0.1271], ["O", 0.791, 0.6102, 0.1389], ["Ca", 0.4065, 0.386, 0.6935], ["Ca", 0.4757, 0.0385, 0.4307], ["Ca", 0.8702, 0.5351, 0.9621], ["B", 0.1928, 0.9297, 0.7133], ["O", 0.5445, 0.977, 0.6001], ["O", 0.2779, 0.6871, 0.9972], ["O", 0.8392, 0.8511, 0.8016], ["Ca", 0.7559, 0.0806, 0.1223], ["O", 0.1634, 0.5993, 0.4314], ["Ca", 0.4977, 0.607, 0.5807], ["Ca", 0.0074, 0.4966, 0.7257], ["O", 0.9117, 0.7337, 0.2437], ["O", 0.7445, 0.6291, 0.8463], ["Ca", 0.6823, 0.1259, 0.6187], ["Ca", 0.1987, 0.142, 0.5835], ["O", 0.0571, 0.9103, 0.4678], ["Ca", 0.4544, 0.475, 0.2986], ["Ca", 0.0764, 0.0619, 0.3579], ["B", 0.4397, 0.2718, 0.5003], ["Ca", 0.7751, 0.1154, 0.3694], ["O", 0.5672, 0.5596, 0.4136], ["O", 0.4037, 0.6344, 0.2282], ["O", 0.416, 0.9045, 0.0879], ["O", 0.8289, 0.4722, 0.3697], ["Ca", 0.9814, 0.1761, 0.1505], ["O", 0.0843, 0.9714, 0.7348], ["Ca", 0.9151, 0.0108, 0.8636], ["O", 0.0257, 0.1558, 0.52], ["Ca", 0.8147, 0.7084, 0.6782], ["O", 0.1064, 0.2201, 0.7689], ["O", 0.136, 0.2175, 0.0279], ["Ca", 0.6577, 0.9277, 0.7569], ["O", 0.6964, 0.9247, 0.0421], ["O", 0.6001, 0.1, 0.8052], ["O", 0.0641, 0.9247, 0.9612], ["Ca", 0.4228, 0.8503, 0.6662], ["O", 0.4995, 0.8508, 0.8456], ["Ca", 0.2735, 0.2565, 0.3412], ["O", 0.0115, 0.4212, 0.5504], ["O", 0.185, 0.3982, 0.742], ["Ca", 0.7382, 0.638, 0.3354], ["O", 0.884, 0.153, 0.9858], ["Ca", 0.6701, 0.4015, 0.4816], ["Ca", 0.2419, 0.5469, 0.8536], ["O", 0.1737, 0.9159, 0.2326], ["O", 0.0089, 0.662, 0.6543], ["O", 0.2796, 0.9916, 0.6627], ["O", 0.223, 0.8252, 0.7475], ["Ca", 0.2431, 0.8897, 0.4189], ["Ca", 0.7234, 0.2111, 0.9014], ["Ca", 0.9624, 0.5869, 0.4668], ["Ca", 0.4721, 0.729, 0.3652], ["O", 0.258, 0.4459, 0.3426], ["B", 0.5998, 0.4439, 0.0223], ["O", 0.3094, 0.2543, 0.7915], ["O", 0.3244, 0.3026, 0.5322], ["Ca", 0.998, 0.3012, 0.9299], ["O", 0.81, 0.2428, 0.2377], ["O", 0.9369, 0.7155, 0.0483], ["Ca", 0.6668, 0.8452, 0.5082], ["Ca", 0.1568, 0.0798, 0.9009], ["Ca", 0.0394, 0.7749, 0.8336], ["O", 0.0876, 0.2464, 0.2873], ["O", 0.4106, 0.8969, 0.3175], ["Ca", 0.3258, 0.0288, 0.2016], ["O", 0.581, 0.4594, 0.6575], ["O", 0.2767, 0.0833, 0.4103]]}, "run_times": ["r²SCAN and HSE06 on the channel's crystal in our DFT code (4 atoms): 11 s on 16 vCPUs (Intel Xeon).", "melt and quench of the insulator on the channel with PET-MAD, 10 runs (298 atoms): 792 to 4,414 s each on 16 vCPUs (AMD EPYC, Intel Xeon).", "r²SCAN relaxation of the stack in our DFT code, 10 runs (388 atoms): 609 to 1,426 s each on 16 vCPUs (AMD EPYC, Intel Xeon).", "melt, quench and vibrations of the glass with PET-MAD, on its energy's gradient, 6 runs (115 atoms): 1,707 to 3,964 s each on 4 vCPUs (AMD EPYC, Intel Xeon).", "r²SCAN relaxation of the glass in our DFT code, 6 runs (115 atoms): 150 to 309 s each on 16 vCPUs (AMD EPYC).", "levels of the glass in our DFT code, once with HSE06 and twice with dielectric-dependent PBE0, 6 runs (115 atoms): 280 to 921 s each on 16 vCPUs (AMD EPYC, Intel Xeon)."]}